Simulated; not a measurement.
{"formula": "Hf2ZrCo9", "space_group": "R-3m", "property": "relaxed structure and formation energy", "method": {"name": "r²SCAN", "program": "dft", "known_error": "On magnetic metals in our tests, it missed measured formation enthalpies by 0.08 eV per atom and volumes by 2% on average. Its competing phases and elements may have used any of our builds. Put on one zero, their energies agreed within 0.13 meV per atom in nine of ten, but about one magnetic run in fifty ended in another state."}, "notes": ["A learned potential took the relaxation's first steps, and DFT finished it. No distortion of lower symmetry was looked for, except any that an order of spins or orbitals brings, so the crystal may be unstable against one.", "The values with spin–orbit coupling rest on a further run, with no atom moved and the spins started along c. All the others leave it out.", "The hull is built from a list of measured and predicted phases of these elements, in the same method. Most of those were relaxed by a learned potential and then loosely by DFT, which in a few left the potential's cell as it was.", "In our tests the cohesive energies of 22 transition metals missed by 0.4 eV per atom on average, and a compound carries its elements' errors in proportion.", "The states at the Fermi level are averaged over about 0.1 eV.", "A label such as Co1 counts that element's sites, in the structure's order.", "The formation energy is relative to hcp Hf, ω-Zr (lower in r²SCAN than its usual form) and ferromagnetic fcc Co (lower in r²SCAN than its usual form).", "Our list of phases has no other structure of this formula, so none was compared.", "r²SCAN puts the magnetic metals Cr, Fe and Co too low in energy beside many of their compounds, so one that has been made can seem unstable, most of all where that element is among its competing phases. In our tests, the formation energies of CoSb, Co₂P, Zr₂Co, HfCo₂, FeGe, FeSi and Cr₃Si lay about 0.1 to 0.2 eV per atom above measured ones, but those of Pt's alloys with Cr or Fe (CrPt₃, FePt, FePt₃ and Fe₃Pt) lay about as far below.", "r²SCAN can give a metal moments that are too large, or that the real one lacks, and can choose the wrong order."], "values": {"formation_energy_eV_per_atom": -0.191, "energy_above_hull_meV_per_atom": 43, "cohesive_energy_eV_per_atom": 5.27, "band_gap_eV": 0.0, "states_at_fermi_level_per_eV_per_atom": 1.01, "unenhanced_sommerfeld_coefficient_mJ_per_K2_per_mol_of_atoms": 2.39, "density_g_per_cm3": 10.28, "volume_Å3_per_atom": 13.18, "magnetic_order": "ferromagnetic", "kind_of_order_is_decided_in_this_method": true, "net_moment_μB_per_formula_unit": 11.13, "formation_energy_with_spin_orbit_eV_per_atom": -0.194, "band_gap_with_spin_orbit_eV": 0.0, "states_at_fermi_level_with_spin_orbit_per_eV_per_atom": 1.03, "dimensions_of_bonding": 3, "is_polar": false, "nearest_neighbours_Å": {"Co–Co": 2.38, "Hf–Co": 2.76, "Zr–Co": 2.78}, "neighbours": {"Hf": "12 Co (6 at 2.76, 3 at 2.85 and 3 at 2.93 Å), 3 Hf at 3.04 Å and 1 Zr at 3.32 Å", "Zr": "18 Co (6 at 2.78 and 12 at 3.12 Å) and 2 Hf at 3.32 Å", "Co1": "6 Co at 2.40 Å and 6 Hf at 2.85 Å [icosahedron]", "Co2": "9 Co (3 at 2.38, 3 at 2.45 and 3 at 2.78 Å) and 3 Zr at 2.78 Å", "Co3": "7 Co at 2.38 to 2.45 Å, 3 Hf (2 at 2.76 and 1 at 2.93 Å) and 2 Zr at 3.12 Å [icosahedron]"}, "lowest_mixture_of_other_formulas": [{"formula": "Hf6Co23", "space_group": "Fm-3m", "share_of_atoms": 0.45, "formation_energy_eV_per_atom": -0.211, "structure_is_from": "the Materials Project"}, {"formula": "Zr6Co23", "space_group": "Fm-3m", "share_of_atoms": 0.403, "formation_energy_eV_per_atom": -0.195, "structure_is_from": "the Materials Project"}, {"formula": "HfCo", "space_group": "Pm-3m", "share_of_atoms": 0.147, "formation_energy_eV_per_atom": -0.412, "structure_is_from": "the Materials Project"}], "energy_above_that_mixture_meV_per_atom": 43}, "structure": {"cell": {"a": 4.816, "c": 23.617}, "sites": [["Hf", "6c", 0, 0, 0.1405], ["Zr", "3a", 0, 0, 0], ["Co", "3b", 0, 0, 0.5], ["Co", "6c", 0, 0, 0.3312], ["Co", "18h", 0.1674, 0.8326, 0.2496]], "relaxed_in": "r²SCAN", "before_relaxation": {"source": "a calculated one from the Alexandria database", "space_group": "R-3m", "cell": {"a": 4.811, "c": 23.697}, "sites": [["Hf", "6c", 0, 0, 0.1389], ["Zr", "3a", 0, 0, 0], ["Co", "3b", 0, 0, 0.5], ["Co", "6c", 0, 0, 0.3352], ["Co", "18h", 0.1641, 0.8359, 0.2497]]}}, "notes_on_the_results": {"notes": ["The relaxed crystal is itself among the listed phases, one from Alexandria."]}, "run_times": {"relaxation_and_ground_state": ["The learned potential PET-OMat, first guess at the structure, which DFT may not use (12 atoms): 7 s on 4 vCPUs (Intel Xeon).", "r²SCAN single point, 2 runs (12 atoms, spin-polarised): 35 s (64 k-points) and 2.1 min (242 k-points, light settings) on 4 vCPUs (Intel Xeon).", "r²SCAN relaxation (12 atoms, 256 k-points, spin-polarised, 10 steps): 2.9 min on 4 vCPUs (Intel Xeon Platinum 8259CL).", "r²SCAN relaxation, 3 runs (spin-polarised): from 24 s (12 atoms, 256 k-points, 2 steps) to 83 s (12 atoms, 256 k-points, 8 steps) on 16 vCPUs (Intel Xeon), summing to 2.8 min.", "r²SCAN single point, 11 runs: from 15 s (12 atoms, 242 k-points, light settings) to 3.0 min (12 atoms, 242 k-points, spin-polarised, light settings) on 4 vCPUs, summing to 12 min.", "r²SCAN single point, 9 runs (spin-polarised): from 12 s (24 atoms, 121 k-points, light settings) to 2.4 min (24 atoms, 392 k-points) on 16 vCPUs, summing to 6.3 min.", "r²SCAN single point with band energies (12 atoms, 500 k-points, bands at 154 k-points, spin-polarised): 18 s on 16 vCPUs (AMD EPYC).", "r²SCAN single point with density of states (12 atoms, 108 k-points, 864-point k-mesh for the density of states, spin-polarised): 20 s on 16 vCPUs (Intel Xeon).", "r²SCAN+SOC single point with density of states (12 atoms, 108 k-points, 864-point k-mesh for the density of states): 27 s on 16 vCPUs (AMD EPYC).", "Together these used 3.9 vCPU-hours."]}}